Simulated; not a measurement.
{"formula": "La2MnIr3Sb4", "space_group": "P-4m2", "property": "electric field gradients and quadrupole couplings", "method": {"name": "r²SCAN", "program": "dft", "known_error": "These runs use the DFT code's usual PAW data, as the ground state did."}, "notes": ["The gradients are for atoms at rest. Vzz is the tensor's principal value of largest size. A coupling is the size of eQVzz/h, for the isotope's tabulated quadrupole moment Q (Stone, IAEA, INDC(NDS)-0833, 2021). A site's number counts its element's sites in the structure's order.", "Spin–orbit coupling is left out, which can move the gradients at and beside Ir and Sb. In our tests it moved some heavy elements' by next to nothing, and Bi's in Bi₂Se₃ by over half.", "The gradients are those of the magnetic state, whose order, uneven filling of the orbitals or slight distortion can give a site a gradient or an asymmetry that the structure's symmetry forbids. Where it makes a site's atoms differ, the largest is given. An NQR line leaves out the hyperfine field of that order, which would split it.", "The remaining notes are on the crystal's structure and ground state.", "r²SCAN can give a metal moments that are too large, or that the real one lacks, and can choose the wrong order."], "caution": "Some of these results are doubtful; see the notes after them.", "structure": {"cell": {"a": 4.569, "c": 10.684}, "sites": [["La", "2g", 0, 0.5, 0.252], ["Mn", "1a", 0, 0, 0], ["Ir", "1b", 0.5, 0.5, 0], ["Ir", "2g", 0, 0.5, 0.6189], ["Sb", "1c", 0.5, 0.5, 0.5], ["Sb", "1d", 0, 0, 0.5], ["Sb", "2g", 0, 0.5, 0.8644]], "relaxed_in": "r²SCAN", "starting_structure": "a calculated one from the Alexandria database"}, "values": {"sites": {"La": {"Vzz_1e21_V_per_m2": -2.32, "asymmetry": 0.92, "isotope": "139La", "quadrupole_coupling_size_MHz": 11.6, "highest_NQR_line_MHz": 2.25}, "Mn": {"Vzz_1e21_V_per_m2": -0.69, "asymmetry": 0.0, "isotope": "55Mn", "quadrupole_coupling_size_MHz": 5.52, "highest_NQR_line_MHz": 1.66}, "Ir1": {"Vzz_1e21_V_per_m2": -4.85, "asymmetry": 0.0, "Vzz_axis": "along c", "isotope": "191Ir", "quadrupole_coupling_size_MHz": 95.8, "highest_NQR_line_MHz": 47.9}, "Ir2": {"Vzz_1e21_V_per_m2": -8.11, "asymmetry": 0.44, "Vzz_axis": "along c (towards a neighbouring Sb)", "isotope": "191Ir", "quadrupole_coupling_size_MHz": 160, "highest_NQR_line_MHz": 82.6}, "Sb1": {"Vzz_1e21_V_per_m2": -11.7, "asymmetry": 0.0, "isotope": "121Sb", "quadrupole_coupling_size_MHz": 154, "highest_NQR_line_MHz": 46.2}, "Sb2": {"Vzz_1e21_V_per_m2": -11.6, "asymmetry": 0.0, "isotope": "121Sb", "quadrupole_coupling_size_MHz": 152, "highest_NQR_line_MHz": 45.7}, "Sb3": {"Vzz_1e21_V_per_m2": -4.2, "asymmetry": 0.64, "isotope": "121Sb", "quadrupole_coupling_size_MHz": 55.1, "highest_NQR_line_MHz": 15.5}}}, "ground_state": {"method": "r²SCAN", "program": "dft", "energy_above_hull_meV_per_atom": 97, "magnetic_order": "ferromagnetic", "kind_of_order_is_decided_in_this_method": false}, "notes_on_the_results": {"notes": ["By Löwdin's projections in the DFT code, Ir1's d orbitals hold 8.30 electrons, and dxy + dx²−y² − (dxz + dyz)/2 − dz² is +0.01, with z along the axis of Vzz; Ir2's d orbitals hold 8.25 electrons, and dxy + dx²−y² − (dxz + dyz)/2 − dz² is −0.13, with z along the axis of Vzz. These counts move charge from anions to cations, so they compare only between sites with like neighbours, and to about 0.03 electron. A positive imbalance makes Vzz more positive, but uneven p orbitals, which aren't counted, often outweigh it.", "The gradient at Ir1 and Ir2 is less sure than the known error says.", "At La, Mn, Sb1, Sb2 and Sb3, a coarser mesh of k-points may change the gradient by up to a quarter, or by 0.04 × 10²¹ V/m² where it is small.", "Where the asymmetry is near 1, Vzz's sign and axis say little.", "The remaining notes are on the crystal's structure and ground state.", "The magnetic order is undecided, since the lowest states are too close to rank with confidence."]}, "run_times": {"this_property": ["r²SCAN single point with electric field gradients (10 atoms, 1,800 k-points, spin-polarised): 1.7 min on 16 vCPUs (Intel Xeon).", "r²SCAN single point with electric field gradients on a coarser k-mesh as a check (10 atoms, 784 k-points, spin-polarised): 3.7 min on 4 vCPUs (Intel Xeon).", "r²SCAN single point (10 atoms, 512 k-points, spin-polarised): 68 s on 16 vCPUs (Intel Xeon).", "Together these used 61 vCPU-minutes."]}}